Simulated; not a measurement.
{"formula": "Ba3ThSe7", "space_group": "Imm2", "property": "the gap in a hybrid whose exact exchange follows the crystal's screening at every distance", "method": {"name": "a range-separated dielectric-dependent hybrid, starting from the crystal as relaxed in r²SCAN+rVV10", "program": "dft", "run_in": "DD-RSH-CAM with spin–orbit coupling", "in_general": "DD-RSH-CAM (Chen et al., 2018, Phys. Rev. Materials 2, 073803) has full exact exchange at short range, and at long range a share 1/ε∞, by r²SCAN. Elements beyond Ni bring spin–orbit coupling, except beside some lanthanides. Zero-point motion is omitted. On 37 semiconductors without O or Cu, at measured cells, its mean error was 0.16 eV, and plain HSE06's 0.22. Many oxides' gaps are 0.5 to 1 eV too wide. The DFT code gives the permittivity, the screening and the levels. Our own scripts fit the range, and find the band edges, taking levels between the k-mesh's points from a like hybrid of shorter range.", "caveats": ["Where a band edge is made of f levels, DD-RSH-CAM's gap can be far too wide. In our tests of CeO₂ and ThO₂, whose f shells are empty, it is 5.0 and 7.3 eV, where HSE06 gives 3.6 and 6.1."]}, "notes": ["Where a band edge is made of f levels, DD-RSH-CAM's gap can be far too wide. In our tests of CeO₂ and ThO₂, whose f shells are empty, it is 5.0 and 7.3 eV, where HSE06 gives 3.6 and 6.1."], "values": {"band_gap_by_DD-RSH-CAM_in_eV": 2.12, "excess_of_the_least_direct_gap_over_the_band_gap_by_DD-RSH-CAM_in_eV": 0.03, "electronic_permittivity_by_r²SCAN": 5.92, "inverse_range_of_the_screening_in_Å⁻¹": 1.21}, "structure": {"cell": {"a": 5.825, "b": 12.484, "c": 9.534}, "sites": [["Ba", "2a", 0, 0, 0], ["Ba", "4d", 0, 0.2605, 0.2917], ["Th", "2b", 0, 0.5, 0.9072], ["Se", "2a", 0, 0, 0.3493], ["Se", "4c", 0.2955, 0, 0.699], ["Se", "4d", 0, 0.2664, 0.9479], ["Se", "4d", 0, 0.4046, 0.6113]], "relaxed_in": "r²SCAN+rVV10", "starting_structure": "a calculated one from the Materials Project"}, "notes_on_the_results": {"notes": ["The DFT code calculated the crystal as relaxed in r²SCAN+rVV10, with no atom moved, and made its orbitals self-consistent in the dielectric-dependent hybrid DD-RSH-CAM. Here its share of exact exchange falls from 100% at short range to 16.9% at long range, and the rest is PBE's. The share is half way down when two electrons are 0.39 Å apart.", "The share at long range is the inverse of the electronic permittivity, which by perturbation theory in r²SCAN is 5.92, the mean of the principal values 5.83, 5.83 and 6.11.", "The inverse range, μ = 1.21 Å⁻¹, is fitted to the screening, as calculated at 1456 wavevectors in the random-phase approximation on r²SCAN's bands.", "Band gap in DD-RSH-CAM, with spin–orbit coupling: 2.12 eV, indirect, from a point near k = (0.56, 0, 0) to the zone-boundary point k = (0.5, 0.5, 0). At their nearest, the two edges' k-points lie 0.26 Å⁻¹ apart. The least direct gap is 2.15 eV, at a point near k = (0.5, 0, 0). Without the coupling the band gap is 2.18 eV. The change that the coupling makes was found on a coarser k-mesh. Here k is in the reciprocal axes of the conventional cell."]}, "run_times": {"this_calculation": ["r²SCAN DFPT permittivity and Born charges with their ground state (11 atoms, 72 k-points, further k-points of its own for the field's response): 35 s on 16 vCPUs (AMD EPYC).", "RPA@r²SCAN dielectric matrix at one q-point with its ground state (11 atoms, 3 k-points, 1,446 empty bands, 150 eV screening cutoff): 46 s on 16 vCPUs (AMD EPYC).", "DD-RSH-CAM single point, 2 runs (11 atoms): 38 s (16 k-points) and 1.9 min (45 k-points) on 16 vCPUs (AMD EPYC).", "DD-RSH-CAM's screened stand-in single point with band energies, 2 runs (11 atoms): 73 s (16 k-points, bands at 5 k-points) and 3.0 min (45 k-points, bands at 8 k-points) on 16 vCPUs (AMD EPYC).", "r²SCAN+SOC single point with band energies (11 atoms, 24 k-points, with a search for the band edges over many further k-points): 35 s on 16 vCPUs (AMD EPYC).", "DD-RSH-CAM+SOC single point (11 atoms, 16 k-points): 4.3 min on 16 vCPUs (AMD EPYC).", "DD-RSH-CAM's screened stand-in+SOC single point with band energies (11 atoms, 16 k-points, bands at 2 k-points): 4.3 min on 32 vCPUs (AMD EPYC).", "Together these used 5.7 vCPU-hours."]}}